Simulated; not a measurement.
{"series": "added N (2 for each (1×1) cell), on bare (100) faces of the class: group IV", "what_changes": "the material, and with it the slab's cell and thickness", "about": "These values are gathered from the members' own records, and the series may have further members that aren't given here. A pair of members is compared in the methods that have both. The methods disagree on it if two put it in opposite orders, each by more than any stated margin, and it's otherwise too close to tell if one is within that margin. Signs are counted likewise. A percentage is null where the mean size is within the margin. Agreement between methods doesn't show that they're right.", "quantities": [{"quantity": "the mean energy of 1/2 N₂(g) → N(surface), in eV", "methods_and_checks": ["r²SCAN+rVV10, on the lowest structures that a search on learned potentials and DFT's relaxations found. A mean or a change counts from the starting surface. RPBE, rev-vdW-DF2 and HSE06 are single points on the r²SCAN+rVV10 structures and lattice, and of those only rev-vdW-DF2 has dispersion. The cell keeps the untreated lattice, so a modified layer can be strained. Energies have no zero-point, thermal or spin–orbit terms, and none is a barrier. Against measurements, r²SCAN+rVV10 overbound atoms on metals by a mean 12% of their bonds (28% for halogens), where RPBE erred by 5%, and its shifts of levels were off by 38%. Both missed our marks. No binding energy was checked on a semiconductor."], "members": [{"member": "bare Ge(100), with buckled dimers (p(2×2)), at 12.5 per nm²", "note": "Back bonds broken in the cell: 28. Added atoms that lie beneath a neighbour: 16. Atoms other than H, N, O, S and halogens that lie over 1.2 Å from the starting places that they best match: 10 Ge (up to 3.3 Å; 2 lifted by over 1.5 Å, and at most 2.6). With so many moved, another matching of the atoms could give far fewer broken and new bonds. New bonds among the surface's own atoms: 2 Ge–Ge.", "r²SCAN+rVV10": -0.01, "RPBE": 0.46, "rev-vdW-DF2": 0.1, "HSE06": 0.19}, {"member": "bare Si(100), with buckled dimers (p(2×2)), at 13.5 per nm²", "note": "Back bonds broken in the cell: 22. Added atoms that lie beneath a neighbour: 12. Atoms other than H, N, O, S and halogens that lie over 1.2 Å from the starting places that they best match: 6 Si (up to 2.7 Å). New bonds among the surface's own atoms: 2 Si–Si.", "r²SCAN+rVV10": -1.7, "RPBE": -1.07, "rev-vdW-DF2": -1.52, "HSE06": -1.49}], "agreement": {"margin": 0.03, "all methods": {"on_each_member's_sign": {"agree": 1, "disagree": 0, "too_close_to_tell": 1}, "on_each_pair's_order": {"agree": 1, "disagree": 0}}, "RPBE against r²SCAN+rVV10": {"on_each_member's_sign": {"agree": 1, "disagree": 0, "too_close_to_tell": 1}, "on_each_pair's_order": {"agree": 1, "disagree": 0}, "mean_difference": 0.55, "mean_absolute_difference_as_percent_of_the_mean_size": 64.3, "mean_absolute_difference_in_changes_between_members_as_percent_of_their_mean_size": 9.5}, "rev-vdW-DF2 against r²SCAN+rVV10": {"on_each_member's_sign": {"agree": 1, "disagree": 0, "too_close_to_tell": 1}, "on_each_pair's_order": {"agree": 1, "disagree": 0}, "mean_difference": 0.145, "mean_absolute_difference_as_percent_of_the_mean_size": 17.0, "mean_absolute_difference_in_changes_between_members_as_percent_of_their_mean_size": 4.1}, "HSE06 against r²SCAN+rVV10": {"on_each_member's_sign": {"agree": 1, "disagree": 0, "too_close_to_tell": 1}, "on_each_pair's_order": {"agree": 1, "disagree": 0}, "mean_difference": 0.205, "mean_absolute_difference_as_percent_of_the_mean_size": 24.0, "mean_absolute_difference_in_changes_between_members_as_percent_of_their_mean_size": 0.6}}}, {"quantity": "the rise of the vacuum level over the slab's inside, in eV", "methods_and_checks": ["r²SCAN+rVV10, on the lowest structures that a search on learned potentials and DFT's relaxations found. A mean or a change counts from the starting surface. RPBE, rev-vdW-DF2 and HSE06 are single points on the r²SCAN+rVV10 structures and lattice, and of those only rev-vdW-DF2 has dispersion. The cell keeps the untreated lattice, so a modified layer can be strained. Energies have no zero-point, thermal or spin–orbit terms, and none is a barrier. Against measurements, r²SCAN+rVV10 overbound atoms on metals by a mean 12% of their bonds (28% for halogens), where RPBE erred by 5%, and its shifts of levels were off by 38%. Both missed our marks. No binding energy was checked on a semiconductor. A rebuilt layer's shift of levels depends on the structure that its search ended in, which all the methods share. In 76 such layers a second search moved it by a mean 22% (0.24 eV) in r²SCAN+rVV10, and by up to 2 eV, with a change of sign. It moved 78 plain overlayers' shifts by a mean 4%, and seven of those by 0.05 to 0.5 eV."], "members": [{"member": "bare Ge(100), with buckled dimers (p(2×2)), at 12.5 per nm²", "r²SCAN+rVV10": 0.05, "RPBE": 0.05, "rev-vdW-DF2": 0.07, "HSE06": 0.08}, {"member": "bare Si(100), with buckled dimers (p(2×2)), at 13.5 per nm²", "r²SCAN+rVV10": -0.35, "RPBE": -0.31, "rev-vdW-DF2": -0.28, "HSE06": -0.37}], "agreement": {"margin": 0.03, "all methods": {"on_each_member's_sign": {"agree": 2, "disagree": 0}, "on_each_pair's_order": {"agree": 1, "disagree": 0}}, "RPBE against r²SCAN+rVV10": {"on_each_member's_sign": {"agree": 2, "disagree": 0}, "on_each_pair's_order": {"agree": 1, "disagree": 0}, "mean_difference": 0.02, "mean_absolute_difference_as_percent_of_the_mean_size": 10.0, "mean_absolute_difference_in_changes_between_members_as_percent_of_their_mean_size": 10.0}, "rev-vdW-DF2 against r²SCAN+rVV10": {"on_each_member's_sign": {"agree": 2, "disagree": 0}, "on_each_pair's_order": {"agree": 1, "disagree": 0}, "mean_difference": 0.045, "mean_absolute_difference_as_percent_of_the_mean_size": 22.5, "mean_absolute_difference_in_changes_between_members_as_percent_of_their_mean_size": 12.5}, "HSE06 against r²SCAN+rVV10": {"on_each_member's_sign": {"agree": 2, "disagree": 0}, "on_each_pair's_order": {"agree": 1, "disagree": 0}, "mean_difference": 0.005, "mean_absolute_difference_as_percent_of_the_mean_size": 12.5, "mean_absolute_difference_in_changes_between_members_as_percent_of_their_mean_size": 12.5}}}]}